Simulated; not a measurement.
{"formula": "Ag3PO4", "space_group": "P-43n", "property": "relaxed structure and ground state", "method": {"name": "PBE0", "program": "dft", "in_general": "The crystal is relaxed with density functional theory in a plane-wave PAW code, using PBE0, a hybrid functional with a quarter of exact exchange, with spin. DFT starts from a learned potential's guess (PET-MAD or PET-OMat) where that lies near the starting structure, and from the starting structure too where the guess goes far. A few collinear magnetic orders are tried wherever a moment survives, and the relaxation keeps the starting symmetry unless such an order lowers it. All this is at 0 K, for perfectly ordered crystals, without zero-point energy, spin–orbit coupling, a Hubbard U or long-range dispersion forces. Here r²SCAN relaxes each crystal first and searches its magnetic orders. PBE0 then relaxes it again on a coarser k-mesh, and its energy is corrected to the usual mesh by the change that r²SCAN shows between the two. In HSE06, where we tested it, that leaves an error of about 2 meV per atom in an insulator, and up to 20 in a metal. Where both functionals give a crystal no moments and a gap of over 0.15 eV, and r²SCAN shows that the coarser mesh displaces its structure, that is corrected in the same way.", "caveats": ["PBE0 is meant for wide gaps. In our tests, those that it put under 5 eV were 0.5 eV too wide on average, though ZnO's and AgCl's were a little too narrow."]}, "structure": {"cell": {"a": 6.061}, "sites": [["Ag", "6c", 0.25, 0.5, 0], ["P", "2a", 0, 0, 0], ["O", "8e", 0.1474, 0.1474, 0.1474]], "relaxed_in": "PBE0", "starting_structure": "a measured one from the Crystallography Open Database", "before_relaxation": {"space_group": "P-43n", "cell": {"a": 6.026}, "sites": [["Ag", "6c", 0.25, 0.5, 0], ["P", "2a", 0, 0, 0], ["O", "8e", 0.1486, 0.1486, 0.1486]]}}, "values": {"volume_Å3_per_atom": 13.92, "density_g_per_cm3": 6.24, "formation_energy_eV_per_atom": -1.166, "band_gap_eV": 2.51, "least_direct_gap_eV": 2.65, "magnetic_order": "none"}, "measured": ["Measured at an unlisted temperature: a = 6.026 Å (Masse et al., Zeitschrift für Kristallographie 144, 76, 1976; COD 1007043). The relaxed volume is 1.8% larger. In the measured cell, the relaxed fractional coordinates put every atom within 0.02 Å of its measured place."], "notes_on_the_results": {"notes": ["Relaxed Ag₃PO₄: space group P-43n, 16 atoms in the primitive cell, 13.92 Å³ per atom, 6.24 g/cm³", "Neighbours: Ag has 4 O at 2.40 Å and 2 Ag at 3.03 Å [AgO₄, with angles of 94 and 150°]. P has 4 O at 1.55 Å. O has 1 P at 1.55 Å and 3 Ag at 2.40 Å.", "Formation energy: −1.166 eV per atom, from fcc Ag (space group Fm-3m), black P (space group Cmce; measured enthalpies usually start from red P or else from white P, which lies higher) and O₂ molecules.", "Magnetism: no moments. No lower state with moments came from a search in r²SCAN, or from a start with high spins in PBE0.", "r²SCAN had relaxed the crystal to 13.63 Å³ per atom.", "Band gap (PBE0): 2.51 eV, indirect, from M to Γ. The least direct gap is 2.65 eV, at Γ. On this structure r²SCAN's gap is 0.60 eV, and its least direct gap is 0.72 eV. PBE0 is meant for wide gaps. In our tests, those that it put under 5 eV were 0.5 eV too wide on average, though ZnO's and AgCl's were a little too narrow."]}, "run_times": {"this_calculation": ["r²SCAN single point, 6 runs (16 atoms): from 8 s (54 k-points, light settings) to 43 s (256 k-points) on 4 vCPUs, summing to 1.9 min.", "r²SCAN relaxation (16 atoms, 5×5×5 k-mesh, 6 steps): 10 s on 4 vCPUs (AMD EPYC 9R45).", "PBE0 single point, 3 runs (16 atoms): from 35 s (54 k-points) to 65 s (54 k-points, spin-polarised) on 16 vCPUs (Intel Xeon), summing to 2.4 min.", "PBE0 single point, 2 runs (16 atoms, 54 k-points): 56 s and 2.5 min (spin-polarised) on 16 vCPUs (Intel Xeon).", "PBEsol+U single point (16 atoms, 3×3×3 k-mesh, spin-polarised): 5 s on 4 vCPUs (Intel Xeon 6975P-C).", "PBE0 relaxation (16 atoms, 54 k-points, 5 steps): 1.9 min on 16 vCPUs (Intel Xeon).", "r²SCAN single point with band energies, 3 runs (16 atoms, 5×5×5 k-mesh): from 16 s (bands at 6 k-points) to 37 s (bands at 36 k-points) on 4 vCPUs (Intel Xeon), summing to 82 s.", "PBE0 single point with band energies (16 atoms, 5×5×5 k-mesh, bands at 1 k-point): 1.9 min on 16 vCPUs (Intel Xeon).", "Together these used 2.8 vCPU-hours."]}}